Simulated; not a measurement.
{"formula": "Bi2Se3", "space_group": "R-3m", "property": "phonon spectrum", "method": {"name": "harmonic phonons by finite displacements in r²SCAN+rVV10", "program": "The DFT code for the forces and phonopy 4.13 for the interpolation, with our own scripts for the force constants and sums", "known_error": "In our tests of r²SCAN on insulators without moments, the highest optical frequency at Γ, without any longitudinal shift, was typically 1.3% from the measured one (91 crystals) and the entropy at 298 K 1.2% (62), with nine in ten within about 6 and 4%, but one soft polar mode was 30% too low."}, "notes": ["The force constants are from frozen waves at 4 distinct wavevectors, on a superlattice that is at least 8 Å across.", "The LO–TO splitting is from Born charges and ε∞ found by perturbation theory with r²SCAN.", "The sums over the modes are given whether or not the crystal survives to each temperature, and leave out anharmonicity and thermal expansion.", "An instability between the calculated wavevectors could be missed, as could a weak one to a uniform strain.", "The Debye temperature is that of a Debye spectrum with the same mean frequency, and can lie far from the usual one, which rests on the sound waves.", "The dispersion's lines are in the reciprocal axes of the conventional cell, and run from Γ up to the wave that doubles the primitive cell. A point with * is interpolated, which is least sure for the lowest branches, and can make a real mode imaginary. At ζ = 0 the longitudinal modes have their shift for that direction. On a superlattice under 10 Å across, a low mode with * can be off by half or more, as one was in our test of HfVGe.", "Wavevectors q are in the reciprocal axes of the conventional cell.", "The vibrations are calculated without spin–orbit coupling, which can shift them with such heavy atoms.", "The remaining notes are on the crystal's structure and ground state.", "Without spin–orbit coupling, the gap in r²SCAN+rVV10 of a compound of Pb, Bi or Po can be far wider than the real one, as it is in PbTe and Bi₂Te₃.", "With spin–orbit coupling a gap in r²SCAN+rVV10 is usually too narrow, so it needn't be nearer the real one than the gap without."], "caution": "Some of these results are doubtful; see the notes after them.", "structure": {"cell": {"a": 4.144, "c": 29.347}, "sites": [["Bi", "6c", 0, 0, 0.3992], ["Se", "3a", 0, 0, 0], ["Se", "6c", 0, 0, 0.2145]], "relaxed_in": "r²SCAN+rVV10", "starting_structure": "a measured one from the Crystallography Open Database"}, "values": {"has_imaginary_modes": false, "highest_frequency_cm-1": 183, "optical_frequencies_at_gamma_cm-1": [40, 40, 73, 78, 78, 136, 136, 137, 137, 150, 170, 183], "frequencies_at_zone_boundary_cm-1": {"q = (0, 0, 3/2)": [16, 16, 25, 39, 39, 67, 88, 88, 132, 132, 139, 139, 160, 181, 182], "q = (1/2, 0, 1/2)": [39, 46, 55, 56, 71, 84, 89, 96, 125, 126, 133, 135, 148, 157, 167], "q = (0, 1/2, 1)": [41, 47, 54, 55, 72, 88, 91, 94, 118, 126, 137, 140, 146, 160, 164]}, "dispersion_cm-1": {"(ζ, 0, 0)": {"ζ = 0": [0, 0, 0, 40, 40, 73, 78, 131, 136, 137, 137, 150, 168, 170, 183], "ζ = 3/8*": [41, 46, 51, 52, 71, 89, 95, 105, 120, 125, 131, 138, 148, 160, 168], "ζ = 3/4*": [40, 44, 45, 49, 64, 80, 104, 121, 123, 128, 132, 145, 154, 164, 173], "ζ = 9/8*": [25, 30, 39, 41, 51, 66, 91, 129, 131, 135, 135, 140, 159, 174, 179], "ζ = 3/2": [41, 47, 54, 55, 72, 88, 91, 94, 118, 126, 137, 140, 146, 160, 164]}, "(ζ, ζ, 0)": {"ζ = 0": [0, 0, 0, 40, 40, 73, 78, 131, 136, 137, 137, 150, 168, 170, 183], "ζ = 1/6*": [39, 48, 49, 53, 66, 80, 106, 117, 122, 128, 129, 144, 155, 161, 167], "ζ = 1/4*": [45, 46, 56, 58, 73, 89, 107, 113, 118, 125, 129, 133, 142, 155, 157], "ζ = 1/3*": [44, 45, 59, 59, 78, 94, 114, 114, 116, 125, 126, 131, 132, 151, 151], "ζ = 1/2": [41, 47, 54, 55, 72, 88, 91, 94, 118, 126, 137, 140, 146, 160, 164]}, "(0, 0, ζ)": {"ζ = 0": [0, 0, 0, 40, 40, 73, 78, 78, 136, 136, 137, 137, 159, 180, 183], "ζ = 3/8*": [6, 6, 9, 40, 40, 72, 79, 79, 135, 135, 138, 138, 159, 180, 183], "ζ = 3/4*": [12, 12, 17, 39, 39, 70, 82, 82, 134, 134, 139, 139, 159, 180, 183], "ζ = 9/8*": [15, 15, 23, 39, 39, 68, 86, 86, 132, 132, 139, 139, 160, 181, 183], "ζ = 3/2": [16, 16, 25, 39, 39, 67, 88, 88, 132, 132, 139, 139, 160, 181, 182]}}, "density_of_states": {"bin_width_cm-1": 10, "percent_of_modes": [0, 0, 1, 2, 13, 11, 3, 5, 5, 3, 6, 6, 12, 11, 7, 7, 6, 2, 0]}, "mean_frequency_cm-1": 103, "mean_frequency_by_element_cm-1": {"Bi": 74, "Se": 122}, "debye_temperature_of_the_mean_frequency_K": 198, "widest_gap_cm-1": 0, "zero_point_energy_meV_per_atom": 19.2, "vibrational_free_energy_meV_per_atom": {"50 K": 18, "100 K": 10, "200 K": -20, "298 K": -61, "600 K": -233, "1000 K": -521}, "vibrational_entropy_J_per_K_mol_atoms": {"50 K": 8.5, "100 K": 20.3, "200 K": 35.8, "298 K": 45.4, "600 K": 62.6, "1000 K": 75.3}, "isochoric_heat_capacity_J_per_K_mol_atoms": {"50 K": 13.0, "100 K": 20.5, "200 K": 23.7, "298 K": 24.4, "600 K": 24.8, "1000 K": 24.9}, "isochoric_specific_heat_at_298_K_J_per_g_K": 0.186, "mean_on_site_force_constant_N_per_m": {"Bi": 87, "Se": 75}, "rms_displacement_along_one_axis_at_298_K_Å": {"Bi": 0.114, "Se": 0.107}, "rms_displacement_along_one_axis_at_0_K_Å": {"Bi": 0.037, "Se": 0.045}, "rms_displacement_by_axis_at_298_K_Å": {"Bi": {"c": 0.136, "perpendicular to c": 0.102}, "Se": {"c": 0.122, "perpendicular to c": 0.099}}}, "measured": ["The measured standard entropy is 49.02 J/(K·mol of atoms), at 298 K, by electromotive force measurements (Hasanova et al., Condensed Matter and Interphases, 2020).", "The measured highest Raman-active phonon that isn't an LO mode is 178 cm⁻¹, at 4 K, by Raman scattering, on a single crystal (Tian et al., Physical Review B, 2017).", "A measured entropy includes any share of the spins and of the conduction electrons, and what expansion adds, which a value at a fixed volume leaves out.", "A measured frequency includes anharmonicity, which a harmonic one leaves out, and a mode that the measurement doesn't see can lie higher.", "Measured: Debye temperature 182 K (0 K).", "Measured: heat capacity 124.3 J/(mol K) (298 K).", "Measured: heat capacity 24.86 J/(K·mol of atoms) (298 K).", "Measured: highest zone-centre phonon 172 cm⁻¹ (rhombohedral alpha, single crystal, Raman spectroscopy).", "Measured: highest zone-centre phonon 178.2 cm⁻¹ (rhombohedral tetradymite, single crystal, 10 K, Raman scattering).", "Measured: highest zone-centre phonon 172.5 cm⁻¹ (Raman).", "Measured: standard entropy 240 J/(mol K) (298 K).", "Measured: standard entropy 57.3 cal/(mol K) (298 K).", "Measured: standard entropy 245.1 J/(mol K) (polycrystal, 298 K, EMF of concentration cells)."], "ground_state": {"method": "r²SCAN+rVV10", "program": "dft", "energy_above_hull_meV_per_atom": 0, "magnetic_order": "none"}, "notes_on_the_results": {"notes": ["The optical frequencies at Γ are without the shift of the longitudinal modes, which takes none above the highest.", "The zone's boundary is listed only where a wave doubles the cell. The softest mode there has 72% of its kinetic energy on Bi and 28% on Se, and moves the atoms mostly perpendicular to c. Bi moves furthest.", "The spectrum has no gap wider than 6 cm⁻¹.", "The displacements are rough, since they rest on long waves that slide layers, chains or molecules past one another."]}, "run_times": {"this_property": ["r²SCAN+rVV10 single point (5 atoms, 400 k-points): 29 s on 4 vCPUs (AMD EPYC).", "r²SCAN+rVV10 single point, 21 runs: from 51 s (5 atoms, 400 k-points) to 2.0 min (10 atoms, 200 k-points) on 16 vCPUs, summing to 28 min.", "r²SCAN DFPT permittivity and Born charges with their ground state (5 atoms, 338 k-points, 3,136-point k-mesh for the field's response in a reduced basis): 23 min on 16 vCPUs (Intel Xeon).", "phonopy, phonon spectrum and thermal properties from given force constants (5 atoms): 2 s on 4 vCPUs (AMD EPYC).", "phonopy, phonon density of states from given force constants (5 atoms): 2 s on 4 vCPUs (AMD EPYC).", "phonopy, phonon dispersion from given force constants (5 atoms): 1 s on 4 vCPUs (AMD EPYC).", "Together these used 14 vCPU-hours."]}}